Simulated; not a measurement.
{"formula": "Mg2Ni21P6", "space_group": "Fm-3m", "property": "plasma frequency and Fermi velocity", "method": {"name": "r²SCAN", "program": "The DFT code and BoltzTraP2 26.3.1", "known_error": "In our tests on 28 metals, its plasma frequencies missed the measured ones by 13% in the median and were mostly too high, most of all in the magnets Fe and FeSn, at 1.7 and 2.6 times the measured."}, "notes": ["BoltzTraP2 interpolated the bands from 35 irreducible k-points. The sums over the Fermi surface are at 300 K, without spin–orbit coupling. The plasma frequency is Drude's, unscreened. All electrons are taken to have one mean free path λ, which isn't calculated. Correlations that make electrons heavier are left out."], "structure": {"cell": {"a": 10.952}, "sites": [["Mg", "8c", 0.25, 0.25, 0.25], ["Ni", "4a", 0, 0, 0], ["Ni", "32f", 0.3844, 0.3844, 0.3844], ["Ni", "48h", 0, 0.1743, 0.1743], ["P", "24e", 0.2629, 0, 0]], "relaxed_in": "r²SCAN", "starting_structure": "a calculated one from the Alexandria database"}, "values": {"plasma_frequency_eV": 2.18, "rms_fermi_velocity_1e5_m_per_s": 2.19, "resistivity_times_mean_free_path_1e-16_ohm_m2": 25.3}, "ground_state": {"method": "r²SCAN", "program": "dft", "energy_above_hull_meV_per_atom": 14, "magnetic_order": "none"}, "notes_on_the_results": {"notes": ["On their own k-mesh, these sums have 0.43 states per eV and atom at the Fermi level."]}, "run_times": {"this_property": ["r²SCAN single point with band energies, 3 runs (29 atoms, 5×5×5 k-mesh): from 14 s (bands at 35 k-points) to 84 s (bands at 320 k-points) on 16 vCPUs (Intel Xeon), summing to 1.9 min.", "BoltzTraP2, band interpolation and Boltzmann transport, 2 runs (29 atoms, 12 bands): 5 s (16 irreducible k-points) and 5 s (35 irreducible k-points) on 4 vCPUs (AMD EPYC).", "Together these used 31 vCPU-minutes."]}}